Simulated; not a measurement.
{"series": "Si in place of the Ga on the dangling bonds in a stack of Si₃N₄ on the polar faces of GaN", "what_changes": "the site", "about": "These values are gathered from the members' own records, and the series may have further members that aren't given here. A pair of members is compared in the methods that have both. The methods disagree on it if two put it in opposite orders, each by more than any stated margin, and it's otherwise too close to tell if one is within that margin. Signs are counted likewise. A percentage is null where the mean size is within the margin. Agreement between methods doesn't show that they're right.", "quantities": [{"quantity": "the energy that passivation takes up, in eV, with atoms exchanged with their elements and the Fermi level at mid-gap in GaN", "methods_and_checks": ["Plane-wave PAW DFT, with waves that fade out about a cutoff of 510 eV and end at 561, the one k-point (¼, ¼, ¼) and 0.01 eV of Gaussian smearing. The meta-GGA r²SCAN and the screened hybrid HSE06 each relaxed all the atoms, at a fixed lattice. The learned potential PET-MAD proposed the forms. Each defect is in its lowest held charge, and a group such as OH is whole unless a note says otherwise. A layer's band edges are calculated apart, in the same functional on a k-mesh, and lined up by the potential at its inner atoms. They are the bulk material's, and lack a thin layer's confinement, though a monolayer's are those of the lone sheet. A crystal's have r²SCAN's shift from spin–orbit coupling, which nothing else has, and a glass's lie in the tails of its bands. Against 10 measured activation energies of H₂'s reaction with dangling bonds and of the H's loss, with zero-point terms, HSE06 was 0.35 eV off on average (16% of their size). That missed our marks, but beat predicting no change between like cases. The others' mean misses were: HISS 0.36 eV (17%), r²SCAN 0.39 eV (18%). At the Si and Ge of a channel, its barriers counted from H₂ in the gas were on average 0.33 eV too low (21%), and its energies to free an H atom 0.48 eV too high (18%). Some of the measured barriers count from H₂ dissolved in the oxide, which could move that first error by 0.1 eV (6%) either way. Those are all in Si, SiGe, SiC or SiO₂, and no other material's, passivant's or step's energy was checked. r²SCAN's anharmonic X–H stretches were on average 2.6% from 12 measured ones, some of them on free surfaces. That failed our check, as it did no better between like cases than predicting no change. Against 10 measured levels of dangling bonds at Si and SiC under SiO₂, HSE06 was 0.58 eV off on average (28% of the gap). That failed our check, as it did no better between like cases than predicting no change. On Si its +1/0 levels were on average 0.31 eV too low (28%), and its 0/−1 levels 0.13 eV too high (12%). On SiC those of a C adatom over a second-layer C, which may not be the measured centre, were 2.01 eV too high (62%). On the hollow site, which was tried afterwards, its +1/0 level was 0.43 eV too low (13%), and its 0/−1 level 0.92 eV too high (28%). Against 46 measured levels of main-group defects in bulk crystals, placed in the middle of such stacks' channels, HSE06 gave a value for 43, and was 0.13 eV off on average (7% of the gap). That missed our marks, but beat predicting no change between like cases. Against 24 measured levels of transition metals placed likewise, HSE06 was 0.18 eV off on average (13% of the gap). That passed our check. Against 9 measured levels in insulators, which are less surely assigned, HSE06 gave a value for 7, and was 0.54 eV off on average (8% of the insulator's calculated gap), mostly too low. That missed our marks, but beat predicting no change between like cases. Against 36 measured valence offsets at insulators, HSE06 was 0.73 eV off on average (36% of their size), mostly too low. That missed our marks, but beat predicting no change between like cases. HSE06's isotropic hyperfine couplings were a median of 22% from 9 measured ones. That missed our marks, but beat predicting no change between like cases. For Si₃N₄ on the polar faces of GaN, the HSE06 barrier for holes from amorphous Si₃N₄ into GaN, at its (0001) face, is 0.10 eV (23%) over the median of 4 laboratories' measurements, which span 1.6 eV. For Si₃N₄ on the polar faces of GaN, the HSE06 barrier for holes from GaN into amorphous Si₃N₄, at its (000-1) face, is 0.51 eV (11% of the latter layer's calculated gap) under the median of 2 laboratories' measurements. At the nitride's K centre (a dangling bond on Si with three N behind it), HSE06 had the neutral's spin on that Si, as measured, at 6 of 6 sites, and the measured negative U at 2 of 6 sites (with no value at 1). The mean of its two levels was 1.22 eV too low (27% of the gap). This is no independent check. "], "members": [{"member": "a dangling bond on Ga, backed by three N, at H159, 0.6 Å into the GaN from interface 1, the Ga face, (0001), of GaN under Si₃N₄", "note": "At mid-gap HSE06 has the charge +1 when bare, and +2 with the passivant.", "HSE06": -0.16, "HISS": -0.08, "r²SCAN": -0.2}, {"member": "a dangling bond on Ga, backed by three N, at H160, 0.6 Å into the GaN from interface 1, the Ga face, (0001), of GaN under Si₃N₄", "note": "At mid-gap HSE06 has the charge +1 when bare, and +2 with the passivant. Bare: In HSE06's charge −1 every held start rebonded, so that the defect left the site at which it was made, or spread into the glass. A level to a charge that stayed includes that rearrangement, which needn't be undone when the carrier returns. With the passivant: In HSE06's charge +2 every held start rebonded, so that the defect left the site at which it was made, or spread into the glass. A level to a charge that stayed includes that rearrangement, which needn't be undone when the carrier returns. With the passivant: In r²SCAN charge +2 lies 0.12 eV lower, by its relaxation alone, once the defect has moved to a site nearby, which r²SCAN's values leave out and the other functionals' include. So its levels and U with that charge don't compare with theirs.", "HSE06": -0.55, "HISS": -0.5, "r²SCAN": -0.27}], "agreement": {"margin": 0.05, "all methods": {"on_each_member's_sign": {"agree": 2, "disagree": 0}, "on_each_pair's_order": {"agree": 1, "disagree": 0}}, "HISS against HSE06": {"on_each_member's_sign": {"agree": 2, "disagree": 0}, "on_each_pair's_order": {"agree": 1, "disagree": 0}, "mean_difference": 0.065, "mean_absolute_difference_as_percent_of_the_mean_size": 18.3, "mean_absolute_difference_in_changes_between_members_as_percent_of_their_mean_size": 7.7}, "r²SCAN against HSE06": {"on_each_member's_sign": {"agree": 2, "disagree": 0}, "on_each_pair's_order": {"agree": 1, "disagree": 0}, "mean_difference": 0.12, "mean_absolute_difference_as_percent_of_the_mean_size": 45.1, "mean_absolute_difference_in_changes_between_members_as_percent_of_their_mean_size": 82.1}}}, {"quantity": "the level +2/+1 with the passivant, in eV over the valence edge of GaN", "methods_and_checks": ["Plane-wave PAW DFT, with waves that fade out about a cutoff of 510 eV and end at 561, the one k-point (¼, ¼, ¼) and 0.01 eV of Gaussian smearing. The meta-GGA r²SCAN and the screened hybrid HSE06 each relaxed all the atoms, at a fixed lattice. The learned potential PET-MAD proposed the forms. Each defect is in its lowest held charge, and a group such as OH is whole unless a note says otherwise. A layer's band edges are calculated apart, in the same functional on a k-mesh, and lined up by the potential at its inner atoms. They are the bulk material's, and lack a thin layer's confinement, though a monolayer's are those of the lone sheet. A crystal's have r²SCAN's shift from spin–orbit coupling, which nothing else has, and a glass's lie in the tails of its bands. Against 10 measured activation energies of H₂'s reaction with dangling bonds and of the H's loss, with zero-point terms, HSE06 was 0.35 eV off on average (16% of their size). That missed our marks, but beat predicting no change between like cases. The others' mean misses were: HISS 0.36 eV (17%), r²SCAN 0.39 eV (18%). At the Si and Ge of a channel, its barriers counted from H₂ in the gas were on average 0.33 eV too low (21%), and its energies to free an H atom 0.48 eV too high (18%). Some of the measured barriers count from H₂ dissolved in the oxide, which could move that first error by 0.1 eV (6%) either way. Those are all in Si, SiGe, SiC or SiO₂, and no other material's, passivant's or step's energy was checked. r²SCAN's anharmonic X–H stretches were on average 2.6% from 12 measured ones, some of them on free surfaces. That failed our check, as it did no better between like cases than predicting no change. Against 10 measured levels of dangling bonds at Si and SiC under SiO₂, HSE06 was 0.58 eV off on average (28% of the gap). That failed our check, as it did no better between like cases than predicting no change. On Si its +1/0 levels were on average 0.31 eV too low (28%), and its 0/−1 levels 0.13 eV too high (12%). On SiC those of a C adatom over a second-layer C, which may not be the measured centre, were 2.01 eV too high (62%). On the hollow site, which was tried afterwards, its +1/0 level was 0.43 eV too low (13%), and its 0/−1 level 0.92 eV too high (28%). Against 46 measured levels of main-group defects in bulk crystals, placed in the middle of such stacks' channels, HSE06 gave a value for 43, and was 0.13 eV off on average (7% of the gap). That missed our marks, but beat predicting no change between like cases. Against 24 measured levels of transition metals placed likewise, HSE06 was 0.18 eV off on average (13% of the gap). That passed our check. Against 9 measured levels in insulators, which are less surely assigned, HSE06 gave a value for 7, and was 0.54 eV off on average (8% of the insulator's calculated gap), mostly too low. That missed our marks, but beat predicting no change between like cases. Against 36 measured valence offsets at insulators, HSE06 was 0.73 eV off on average (36% of their size), mostly too low. That missed our marks, but beat predicting no change between like cases. HSE06's isotropic hyperfine couplings were a median of 22% from 9 measured ones. That missed our marks, but beat predicting no change between like cases. For Si₃N₄ on the polar faces of GaN, the HSE06 barrier for holes from amorphous Si₃N₄ into GaN, at its (0001) face, is 0.10 eV (23%) over the median of 4 laboratories' measurements, which span 1.6 eV. For Si₃N₄ on the polar faces of GaN, the HSE06 barrier for holes from GaN into amorphous Si₃N₄, at its (000-1) face, is 0.51 eV (11% of the latter layer's calculated gap) under the median of 2 laboratories' measurements. At the nitride's K centre (a dangling bond on Si with three N behind it), HSE06 had the neutral's spin on that Si, as measured, at 6 of 6 sites, and the measured negative U at 2 of 6 sites (with no value at 1). The mean of its two levels was 1.22 eV too low (27% of the gap). This is no independent check. "], "members": [{"member": "a dangling bond on Ga, backed by three N, at H159, 0.6 Å into the GaN from interface 1, the Ga face, (0001), of GaN under Si₃N₄", "HSE06": 1.67, "HISS": 2.05, "TASK": 1.27, "r²SCAN": 1.0}, {"member": "a dangling bond on Ga, backed by three N, at H160, 0.6 Å into the GaN from interface 1, the Ga face, (0001), of GaN under Si₃N₄", "note": "Bare: In HSE06's charge −1 every held start rebonded, so that the defect left the site at which it was made, or spread into the glass. A level to a charge that stayed includes that rearrangement, which needn't be undone when the carrier returns. With the passivant: In HSE06's charge +2 every held start rebonded, so that the defect left the site at which it was made, or spread into the glass. A level to a charge that stayed includes that rearrangement, which needn't be undone when the carrier returns. With the passivant: In r²SCAN charge +2 lies 0.12 eV lower, by its relaxation alone, once the defect has moved to a site nearby, which r²SCAN's values leave out and the other functionals' include. So its levels and U with that charge don't compare with theirs.", "HSE06": 1.99, "HISS": 2.42, "TASK": 1.53, "r²SCAN": 1.13}], "agreement": {"margin": 0.05, "HISS against HSE06": {"on_each_member's_sign": {"agree": 2, "disagree": 0}, "on_each_pair's_order": {"agree": 1, "disagree": 0}, "mean_difference": 0.405, "mean_absolute_difference_as_percent_of_the_mean_size": 22.1, "mean_absolute_difference_in_changes_between_members_as_percent_of_their_mean_size": 15.6}, "TASK against HSE06": {"on_each_member's_sign": {"agree": 2, "disagree": 0}, "on_each_pair's_order": {"agree": 1, "disagree": 0}, "mean_difference": -0.43, "mean_absolute_difference_as_percent_of_the_mean_size": 23.5, "mean_absolute_difference_in_changes_between_members_as_percent_of_their_mean_size": 18.8}, "r²SCAN against HSE06": {"on_each_member's_sign": {"agree": 2, "disagree": 0}, "on_each_pair's_order": {"agree": 1, "disagree": 0}, "mean_difference": -0.765, "mean_absolute_difference_as_percent_of_the_mean_size": 41.8, "mean_absolute_difference_in_changes_between_members_as_percent_of_their_mean_size": 59.4}}}, {"quantity": "the level +1/0 with the passivant, in eV over the valence edge of GaN", "methods_and_checks": ["Plane-wave PAW DFT, with waves that fade out about a cutoff of 510 eV and end at 561, the one k-point (¼, ¼, ¼) and 0.01 eV of Gaussian smearing. The meta-GGA r²SCAN and the screened hybrid HSE06 each relaxed all the atoms, at a fixed lattice. The learned potential PET-MAD proposed the forms. Each defect is in its lowest held charge, and a group such as OH is whole unless a note says otherwise. A layer's band edges are calculated apart, in the same functional on a k-mesh, and lined up by the potential at its inner atoms. They are the bulk material's, and lack a thin layer's confinement, though a monolayer's are those of the lone sheet. A crystal's have r²SCAN's shift from spin–orbit coupling, which nothing else has, and a glass's lie in the tails of its bands. Against 10 measured activation energies of H₂'s reaction with dangling bonds and of the H's loss, with zero-point terms, HSE06 was 0.35 eV off on average (16% of their size). That missed our marks, but beat predicting no change between like cases. The others' mean misses were: HISS 0.36 eV (17%), r²SCAN 0.39 eV (18%). At the Si and Ge of a channel, its barriers counted from H₂ in the gas were on average 0.33 eV too low (21%), and its energies to free an H atom 0.48 eV too high (18%). Some of the measured barriers count from H₂ dissolved in the oxide, which could move that first error by 0.1 eV (6%) either way. Those are all in Si, SiGe, SiC or SiO₂, and no other material's, passivant's or step's energy was checked. r²SCAN's anharmonic X–H stretches were on average 2.6% from 12 measured ones, some of them on free surfaces. That failed our check, as it did no better between like cases than predicting no change. Against 10 measured levels of dangling bonds at Si and SiC under SiO₂, HSE06 was 0.58 eV off on average (28% of the gap). That failed our check, as it did no better between like cases than predicting no change. On Si its +1/0 levels were on average 0.31 eV too low (28%), and its 0/−1 levels 0.13 eV too high (12%). On SiC those of a C adatom over a second-layer C, which may not be the measured centre, were 2.01 eV too high (62%). On the hollow site, which was tried afterwards, its +1/0 level was 0.43 eV too low (13%), and its 0/−1 level 0.92 eV too high (28%). Against 46 measured levels of main-group defects in bulk crystals, placed in the middle of such stacks' channels, HSE06 gave a value for 43, and was 0.13 eV off on average (7% of the gap). That missed our marks, but beat predicting no change between like cases. Against 24 measured levels of transition metals placed likewise, HSE06 was 0.18 eV off on average (13% of the gap). That passed our check. Against 9 measured levels in insulators, which are less surely assigned, HSE06 gave a value for 7, and was 0.54 eV off on average (8% of the insulator's calculated gap), mostly too low. That missed our marks, but beat predicting no change between like cases. Against 36 measured valence offsets at insulators, HSE06 was 0.73 eV off on average (36% of their size), mostly too low. That missed our marks, but beat predicting no change between like cases. HSE06's isotropic hyperfine couplings were a median of 22% from 9 measured ones. That missed our marks, but beat predicting no change between like cases. For Si₃N₄ on the polar faces of GaN, the HSE06 barrier for holes from amorphous Si₃N₄ into GaN, at its (0001) face, is 0.10 eV (23%) over the median of 4 laboratories' measurements, which span 1.6 eV. For Si₃N₄ on the polar faces of GaN, the HSE06 barrier for holes from GaN into amorphous Si₃N₄, at its (000-1) face, is 0.51 eV (11% of the latter layer's calculated gap) under the median of 2 laboratories' measurements. At the nitride's K centre (a dangling bond on Si with three N behind it), HSE06 had the neutral's spin on that Si, as measured, at 6 of 6 sites, and the measured negative U at 2 of 6 sites (with no value at 1). The mean of its two levels was 1.22 eV too low (27% of the gap). This is no independent check. "], "members": [{"member": "a dangling bond on Ga, backed by three N, at H159, 0.6 Å into the GaN from interface 1, the Ga face, (0001), of GaN under Si₃N₄", "HSE06": 2.28, "HISS": 2.82, "TASK": 2.06, "r²SCAN": 1.76}, {"member": "a dangling bond on Ga, backed by three N, at H160, 0.6 Å into the GaN from interface 1, the Ga face, (0001), of GaN under Si₃N₄", "note": "Bare: In HSE06's charge −1 every held start rebonded, so that the defect left the site at which it was made, or spread into the glass. A level to a charge that stayed includes that rearrangement, which needn't be undone when the carrier returns. With the passivant: In HSE06's charge +2 every held start rebonded, so that the defect left the site at which it was made, or spread into the glass. A level to a charge that stayed includes that rearrangement, which needn't be undone when the carrier returns. With the passivant: In r²SCAN charge +2 lies 0.12 eV lower, by its relaxation alone, once the defect has moved to a site nearby, which r²SCAN's values leave out and the other functionals' include. So its levels and U with that charge don't compare with theirs.", "HSE06": 2.31, "HISS": 2.92, "TASK": 1.99, "r²SCAN": 1.74}], "agreement": {"margin": 0.05, "HISS against HSE06": {"on_each_member's_sign": {"agree": 2, "disagree": 0}, "on_each_pair's_order": {"agree": 0, "disagree": 0, "too_close_to_tell": 1}, "mean_difference": 0.575, "mean_absolute_difference_as_percent_of_the_mean_size": 25.1, "mean_absolute_difference_in_changes_between_members_as_percent_of_their_mean_size": null}, "TASK against HSE06": {"on_each_member's_sign": {"agree": 2, "disagree": 0}, "on_each_pair's_order": {"agree": 0, "disagree": 0, "too_close_to_tell": 1}, "mean_difference": -0.27, "mean_absolute_difference_as_percent_of_the_mean_size": 11.8, "mean_absolute_difference_in_changes_between_members_as_percent_of_their_mean_size": null}, "r²SCAN against HSE06": {"on_each_member's_sign": {"agree": 2, "disagree": 0}, "on_each_pair's_order": {"agree": 0, "disagree": 0, "too_close_to_tell": 1}, "mean_difference": -0.545, "mean_absolute_difference_as_percent_of_the_mean_size": 23.7, "mean_absolute_difference_in_changes_between_members_as_percent_of_their_mean_size": null}}}]}